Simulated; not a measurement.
{"about": "The threshold displacement energy is the least kinetic energy that one atom of a crystal has to be given for a defect to be left behind. It decides which ions and electrons damage the crystal in plasma etching, ion implantation and electron microscopy, and it depends strongly on the direction of the kick.", "case": "Si, bonded to 4 O, in SiO2 (α-quartz structure), kicked in one direction (about 3° off the line of one of its bonds, away from that neighbour, 66° from pointing at a bonded neighbour)", "series": ["Displacing Si, bonded to 4 O, in SiO2 (α-quartz structure), as the kick's direction (indexed in hexagonal axes) changes", "Displacing an atom A, bonded to 4 X, in crystals AX2 of the α-quartz structure, with the kick's direction fixed (about 3° off the line of one of its bonds, away from that neighbour, 66° from pointing at a bonded neighbour), as the crystal changes"], "method": "Born–Oppenheimer molecular dynamics in r²SCAN, in VASP (plane waves to 400 eV, the PAW files Si_GW, O_GW_new, the Γ point alone, no spin, and Gaussian smearing of 0.1 eV), in a cell of 180 atoms at the lattice constants of r²SCAN. One atom of the relaxed crystal is given the kick, and our own velocity Verlet integrator moves the atoms on VASP's forces. Friction on the half of the atoms that lie farthest from the kick stands in for the rest of the crystal. A trajectory ends once every atom is back on a site of its own element, though not necessarily its first one, or once the damage has stopped changing. What is left is then relaxed, and counts as damage if an atom is still out of place and the cell lies over 0.5 eV above the perfect one. The kick is raised in strides of 20%, or more while no atom gets far, and the first stride that leaves damage is halved. Where an atom first went over 1.8 bonds and came back, at under two thirds of the threshold, the kicks 9.5% on either side are tried too.", "limits": "The nuclei are classical and start at rest, with no thermal or zero-point motion, which would blur the threshold. The electrons stay in their lowest state without spin, so excited states and doping play no part. The cell as a whole is neutral, though a vacancy and an interstitial in it can take opposite charges. Damage counts as lasting if it's still there at the end, however small the barrier to its healing, so much of it may not survive at room temperature. A stronger kick doesn't always leave more damage, and a narrow window of damage can be missed between the kicks that were tried, or below them.", "tests_of_the_method": "The cell's size, the friction and the rules for ending a trajectory were tested without DFT, on 180 thresholds in eight classical models of Si, diamond, SiC, GaN, CdTe, quartz and MgO, against longer runs in cells of about 4,000 atoms with no friction, and with the damage relaxed in both. Of the thresholds for any damage, 60% were the same and 86% within 20%, but 8% differed by over a factor of 1.5, and those for a vacancy and an interstitial did about as well. In the same models a search in steps of 9.5% found a lower window of damage in a tenth of the cases, a median 30% lower. The PAW files' errors at short range are from two free atoms' energy in r²SCAN, in VASP at 400 eV, less that with all electrons, in PySCF. Of 24 relaxed vacancy–interstitial pairs that were drawn at random (in Al2O3, AlN, GaAs, Ge, MgO, Si3N4, SiC, SiGe, SiO2), and run for 0.5 ps at about 250 K, 24 lasted. ", "lab_check": "In oxides this method missed its check against measurements. It sets r²SCAN's least threshold for a vacancy and an interstitial, over 10 to 16 directions, against one study's least threshold for each atom, as measured by irradiation with electrons: Al in Al2O3, 16.4 against 18 eV (−9%, Radiation Effects 74, 181 (1983)); O in Al2O3, 21.6 against 76 eV (−72%, Radiation Effects 74, 181 (1983)); O in MgO, 19.7 against 49 eV (−60%, J. Chem. Phys. 90, 807 (1989)). Other measurements for O in Al2O3 run from 40 to 90 eV. The median error is 60%, against a pass mark of 25%. Of the 3 pairs whose measured values differ by a factor of 1.5 or more, 3 are in the right order, against a mark of 80%, and the error in their log ratios is 81% of those ratios' size, against a mark of 50%. That is 3 of the 6 atoms that were planned, and the rest were left out for their cost and their little use in chips. Our damage may be among any element and has to last only a picosecond or less, whereas a measurement is put down to one element, and sees only defects that last far longer. The cause of the miss isn't known. These lowest pairs were each run for 0.5 ps at about 280 K and at 890 K. That of O in Al2O3 healed in one of its two runs, but the next lowest, at 23.7 eV, lasted, as did the other two.", "crystal_in_r²SCAN": {"name": "SiO2 (α-quartz structure)", "axes_in_which_directions_are_indexed_Å": {"a": [4.908, 0.0, 0.0], "b": [-2.454, 4.25, 0.0], "c": [0.0, 0.0, 5.402]}, "volume_per_atom_Å³": 12.52, "masses_Da": {"Si": 28.08, "O": 16.0}, "shortest_distance_between_the_supercell's_images_Å": 14.1, "the_struck_atom's_bonds_Å": {"O": [1.62, 1.62, 1.62, 1.62]}, "the_struck_atom's_Bader_charge": 3.23, "mean_Bader_charges": {"Si": 3.23, "O": -1.62}}, "direction": {"name": "about 3° off the line of one of its bonds, away from that neighbour, 66° from pointing at a bonded neighbour", "unit_vector": [0.616, 0.689, 0.382], "atoms_near_its_line": [{"element": "O", "ahead_Å": 0.45, "aside_Å": 1.55}, {"element": "O", "ahead_Å": 0.53, "aside_Å": 1.53}, {"element": "O", "ahead_Å": 0.62, "aside_Å": 1.49}, {"element": "Si", "ahead_Å": 4.66, "aside_Å": 1.41}]}, "threshold_displacement_energy_in_r²SCAN": {"for_any_lasting_damage": {"eV": 37.4, "between_eV": [35.7, 39.1]}, "for_a_vacancy_and_an_interstitial": {"eV": 41.0, "between_eV": [39.1, 42.8]}, "about": "Each is the middle of the two kicks that it lies between. The second needs an empty site: one that is left over when as many sites as possible are each given an atom of their own, within 0.8 of their shortest bond, or 0.65 for an atom of another element that has a nearer site. In this open network, an atom with up to four neighbours also fills its first site while it keeps half of them, and has no bond to its own element. And a left-over site with up to four neighbours counts as empty only if the changes in all the atoms' coordination numbers, taken without sign and with 2 more for each bond between anions, add up to more than its own number of neighbours. Otherwise the network is taken to have only switched bonds. The second is usually sought up to three times the first, or 153 eV. The first also counts switched bonds and swapped atoms, if they cost over 0.5 eV. Either counts damage among any of the crystal's elements, and not only the struck one."}, "kicks_tried_in_r²SCAN": [{"kick_eV": 11.9, "outcome": "no damage: the crystal healed", "farthest_move_of_the_struck_atom_Å": 1.86, "most_kinetic_energy_of_another_atom_eV": 1.3, "fs": 130, "steps": 46, "drift_in_energy_as_percent_of_the_kick": 2.9}, {"kick_eV": 14.3, "outcome": "no damage: the crystal healed", "farthest_move_of_the_struck_atom_Å": 2.03, "most_kinetic_energy_of_another_atom_eV": 1.4, "fs": 129, "steps": 49, "drift_in_energy_as_percent_of_the_kick": 2.6}, {"kick_eV": 17.2, "outcome": "no damage: the crystal healed", "farthest_move_of_the_struck_atom_Å": 2.24, "most_kinetic_energy_of_another_atom_eV": 1.7, "fs": 129, "steps": 52, "drift_in_energy_as_percent_of_the_kick": 2.2}, {"kick_eV": 20.6, "outcome": "no damage: the crystal healed", "farthest_move_of_the_struck_atom_Å": 2.52, "most_kinetic_energy_of_another_atom_eV": 2.4, "fs": 128, "steps": 56, "drift_in_energy_as_percent_of_the_kick": 1.2}, {"kick_eV": 22.6, "outcome": "no damage: the crystal healed", "farthest_move_of_the_struck_atom_Å": 2.71, "most_kinetic_energy_of_another_atom_eV": 2.9, "fs": 131, "steps": 63, "drift_in_energy_as_percent_of_the_kick": 0.1}, {"kick_eV": 24.8, "outcome": "no damage: the crystal healed", "farthest_move_of_the_struck_atom_Å": 2.93, "most_kinetic_energy_of_another_atom_eV": 1.3, "fs": 126, "steps": 61, "drift_in_energy_as_percent_of_the_kick": 0.7}, {"kick_eV": 27.1, "outcome": "no damage: the crystal healed", "farthest_move_of_the_struck_atom_Å": 3.18, "most_kinetic_energy_of_another_atom_eV": 1.9, "fs": 160, "steps": 75, "drift_in_energy_as_percent_of_the_kick": -0.2}, {"kick_eV": 29.7, "outcome": "no damage: the crystal healed", "farthest_move_of_the_struck_atom_Å": 3.5, "most_kinetic_energy_of_another_atom_eV": 2.6, "fs": 250, "steps": 115, "drift_in_energy_as_percent_of_the_kick": 1.6}, {"kick_eV": 35.7, "outcome": "no damage: the crystal healed", "farthest_move_of_the_struck_atom_Å": 4.73, "most_kinetic_energy_of_another_atom_eV": 3.4, "fs": 451, "steps": 190, "drift_in_energy_as_percent_of_the_kick": 1.5}, {"kick_eV": 39.1, "outcome": "damage with no empty site (atoms between sites or sharing one: 3 O and 4 Si; atoms that are shifted, but keep their neighbours: 2 O and 1 Si)", "farthest_move_of_the_struck_atom_Å": 5.22, "most_kinetic_energy_of_another_atom_eV": 1.7, "stored_energy_eV": 7.46, "fs": 616, "steps": 219, "drift_in_energy_as_percent_of_the_kick": 1.1}, {"kick_eV": 42.8, "outcome": "damage (empty sites: 1 Si; atoms between sites or sharing one: 6 O and 4 Si; atoms that are shifted, but keep their neighbours: 1 O)", "farthest_move_of_the_struck_atom_Å": 5.5, "most_kinetic_energy_of_another_atom_eV": 3.0, "stored_energy_eV": 16.11, "fs": 476, "steps": 184, "drift_in_energy_as_percent_of_the_kick": 0.9}], "course_of_the_weakest_damaging_kick_in_r²SCAN": {"kick_eV": 39.1, "columns": ["fs", "the struck atom's distance from its site, Å", "its kinetic energy, eV", "the cell's potential energy, eV"], "rows": [[3.43, 0.55, 35.63, 3.47], [4.83, 0.77, 34.03, 4.96], [7.72, 1.2, 31.39, 7.33], [10.74, 1.63, 28.08, 10.31], [16.43, 2.37, 21.02, 16.18], [25.1, 3.29, 12.03, 23.68], [37.21, 4.04, 3.45, 27.3], [55.77, 4.61, 2.3, 30.0], [81.69, 5.11, 0.45, 30.9], [123.84, 5.11, 0.18, 31.18], [186.12, 4.48, 0.33, 28.46], [276.51, 3.6, 0.14, 24.45], [414.77, 3.71, 0.22, 19.02]], "highest_potential_energy": {"eV": 32.24, "as_percent_of_the_kick": 82, "fs": 133.0, "the_struck_atom's_distance_from_its_site_Å": 5.07}, "most_kinetic_energy_of_another_atom": {"element": "O", "eV": 1.74, "fs": 39.1}, "closest_approaches_Å": {"O–O": 2.19, "O–Si": 1.4, "Si–Si": 1.92}, "error_of_the_PAW_files_for_two_free_atoms_that_close_as_percent_of_the_kick": {"O–Si": 0.2}}, "what_it_leaves_in_r²SCAN": {"kick_eV": 39.1, "the_struck_atom_ends": "between sites, 3.8 Å from its start", "empty_sites": [], "atoms_out_of_place": 10, "the_six_that_moved_most": [{"atom": "the struck Si (number 0)", "moved_Å": 3.81, "nearest_site": "O", "from_that_site_Å": 1.79, "neighbours_Å": [["O", 1.6], ["O", 1.6], ["O", 1.61], ["O", 1.74]]}, {"atom": "another Si (number 119)", "moved_Å": 2.31, "nearest_site": "O", "from_that_site_Å": 1.02, "shares_that_site_with_number": 7, "neighbours_Å": [["O", 1.64], ["O", 1.64], ["O", 1.68], ["O", 1.72]]}, {"atom": "another O (number 121)", "moved_Å": 1.28, "nearest_site": "O", "from_that_site_Å": 1.28, "neighbours_Å": [["Si", 1.69], ["Si", 1.72]], "note": "It keeps the neighbours that it started with."}, {"atom": "another Si (number 81)", "moved_Å": 1.11, "nearest_site": "Si", "from_that_site_Å": 1.11, "neighbours_Å": [["O", 1.6], ["O", 1.61], ["O", 1.62], ["O", 1.72]]}, {"atom": "another Si (number 1)", "moved_Å": 1.09, "nearest_site": "O", "from_that_site_Å": 1.02, "shares_that_site_with_number": 6, "neighbours_Å": [["O", 1.52], ["O", 1.64], ["O", 1.66], ["O", 1.85]]}, {"atom": "another O (number 120)", "moved_Å": 1.04, "nearest_site": "O", "from_that_site_Å": 1.04, "neighbours_Å": [["Si", 1.66], ["Si", 1.66]], "note": "It keeps the neighbours that it started with."}], "atoms_that_took_a_like_atom's_site": 0, "stored_energy_eV": 7.46, "stored_as_percent_of_the_kick": 19}, "what_the_weakest_kick_that_empties_a_site_leaves_in_r²SCAN": {"kick_eV": 42.8, "the_struck_atom_ends": "between sites, 4.5 Å from its start", "empty_sites": [{"element": "Si", "from_the_struck_atom's_site_Å": 0.0}], "atoms_out_of_place": 11, "the_six_that_moved_most": [{"atom": "the struck Si (number 0)", "moved_Å": 4.53, "nearest_site": "O", "from_that_site_Å": 1.49, "from_the_nearest_empty_site_or_its_periodic_image_Å": 4.53, "neighbours_Å": [["O", 1.58], ["O", 1.65], ["O", 1.72], ["O", 1.76], ["Si", 2.63]]}, {"atom": "another O (number 156)", "moved_Å": 2.54, "nearest_site": "O", "from_that_site_Å": 0.62, "from_the_nearest_empty_site_or_its_periodic_image_Å": 4.65, "shares_that_site_with_number": 81, "neighbours_Å": [["Si", 1.73], ["Si", 1.74], ["Si", 1.76]]}, {"atom": "another O (number 158)", "moved_Å": 2.18, "nearest_site": "O", "from_that_site_Å": 1.77, "from_the_nearest_empty_site_or_its_periodic_image_Å": 7.21, "neighbours_Å": [["Si", 1.53], ["Si", 1.89]]}, {"atom": "another O (number 6)", "moved_Å": 1.97, "nearest_site": "O", "from_that_site_Å": 1.61, "from_the_nearest_empty_site_or_its_periodic_image_Å": 2.9, "neighbours_Å": [["Si", 1.6], ["Si", 1.64]]}, {"atom": "another Si (number 1)", "moved_Å": 1.93, "nearest_site": "O", "from_that_site_Å": 1.67, "from_the_nearest_empty_site_or_its_periodic_image_Å": 3.56, "neighbours_Å": [["O", 1.6], ["O", 1.62], ["O", 1.62], ["O", 1.63]]}, {"atom": "another Si (number 118)", "moved_Å": 1.59, "nearest_site": "Si", "from_that_site_Å": 1.59, "from_the_nearest_empty_site_or_its_periodic_image_Å": 2.97, "neighbours_Å": [["O", 1.58], ["O", 1.59], ["O", 1.64], ["O", 1.76]]}], "atoms_that_took_a_like_atom's_site": 0, "stored_energy_eV": 16.11, "stored_as_percent_of_the_kick": 38}, "energies_by_method": {"about": "Single points in VASP, without spin, on the r²SCAN structures from the kick of 39.1 eV, each less the perfect cell's energy in the same method. They show how far the methods agree on the energies behind the threshold, and aren't thresholds themselves.", "potential_energy_of_its_highest_frame": {"r²SCAN": {"eV": 32.24}, "PBEsol": {"eV": 29.91, "percent_over_r²SCAN": -7.2}, "RPBE": {"eV": 30.34, "percent_over_r²SCAN": -5.9}, "HSE06": {"eV": 32.93, "percent_over_r²SCAN": 2.1}, "with_other_settings": {"r²SCAN on four k-points": {"eV": 32.24, "percent_over_r²SCAN": 0.0}}, "the_methods_agree_on_its_sign": true}, "energy_stored_in_the_relaxed_damage": {"r²SCAN": {"eV": 7.46}, "PBEsol": {"eV": 7.27, "percent_over_r²SCAN": -2.5}, "RPBE": {"eV": 7.47, "percent_over_r²SCAN": 0.2}, "HSE06": {"eV": 8.08, "percent_over_r²SCAN": 8.2}, "with_other_settings": {"r²SCAN on four k-points": {"eV": 7.45, "percent_over_r²SCAN": -0.1}}, "the_methods_agree_on_its_sign": true}, "spin": "In r²SCAN, a start from parallel moments on the atoms around the damage finds no lower state with spin."}, "projectiles_from_r²SCAN's_threshold_for_any_damage": {"about": "The least energy with which each could hand a free atom of this element 37.4 eV, in one head-on collision. These aren't a real ion's thresholds: it loses energy on its way in and pushes on several atoms at once, but in a compound can hand on more by way of another element's atom.", "ions_eV": {"H": 280.0, "He": 85.6, "B": 46.6, "F": 38.8, "Ar": 38.6, "As": 47.1, "Xe": 64.4}, "electron_keV": 355.0}, "doubts": ["Some of these results are doubtful; see the notes after them."], "structures": {"about": "Lengths are in Å, positions are Cartesian, and atoms are counted from 0.", "primitive_cell": {"symbols": ["Si", "Si", "Si", "O", "O", "O", "O", "O", "O"], "cell": [[4.9076, 0.0, 0.0], [-2.4538, 4.2501, 0.0], [0.0, 0.0, 5.4025]], "positions": [[2.2936, 0.0, 3.6016], [3.7608, 1.9863, 1.8008], [1.307, 2.2638, 0.0], [-1.0976, 3.095, 2.9776], [0.3223, 1.752, 1.1768], [0.7753, 3.6532, 4.7784], [3.2291, 0.5969, 2.4248], [1.3562, 1.1551, 4.2256], [2.7761, 2.4981, 0.624]]}, "struck_atom_of_the_primitive_cell": 0, "supercell_in_primitive_vectors": [[-1, -3, 1], [3, 1, -1], [0, 2, 2]], "struck_atom_of_the_supercell": {"number": 0, "starts_at": [7.2, -8.5, 9.005]}, "supercell_after_the_kick_of_39.1_eV": {"symbols": ["Si", "Si", "Si", "O", "O", "O", "O", "O", "O", "Si", "Si", "Si", "O", "O", "O", "O", "O", "O", "Si", "Si", "Si", "O", "O", "O", "O", "O", "O", "Si", "Si", "Si", "O", "O", "O", "O", "O", "O", "Si", "Si", "Si", "O", "O", "O", "O", "O", "O", "Si", "Si", "Si", "O", "O", "O", "O", "O", "O", "Si", "Si", "Si", "O", "O", "O", "O", "O", "O", "Si", "Si", "Si", "O", "O", "O", "O", "O", "O", "Si", "Si", "Si", "O", "O", "O", "O", "O", "O", "Si", "Si", "Si", "O", "O", "O", "O", "O", "O", "Si", "Si", "Si", "O", "O", "O", "O", "O", "O", "Si", "Si", "Si", "O", "O", "O", "O", "O", "O", "Si", "Si", "Si", "O", "O", "O", "O", "O", "O", "Si", "Si", "Si", "O", "O", "O", "O", "O", "O", "Si", "Si", "Si", "O", "O", "O", "O", "O", "O", "Si", "Si", "Si", "O", "O", "O", "O", "O", "O", "Si", "Si", "Si", "O", "O", "O", "O", "O", "O", "Si", "Si", "Si", "O", "O", "O", "O", "O", "O", "Si", "Si", "Si", "O", "O", "O", "O", "O", "O", "Si", "Si", "Si", "O", "O", "O", "O", "O", "O"], "cell": [[2.4538, -12.7503, 5.4025], [12.269, 4.2501, -5.4025], [-4.9076, 8.5002, 10.8049]], "positions": [[7.63, -4.86, 10.05], [7.86, -6.92, 7.8], [6.16, -6.34, 5.47], [3.94, -5.41, 8.45], [4.98, -6.89, 6.42], [6.06, -4.59, 9.91], [8.75, -8.16, 7.67], [6.67, -7.01, 8.95], [7.41, -6.09, 6.47], [4.85, -4.17, 8.91], [6.2, -2.23, 7.05], [3.73, -2.02, 5.39], [1.28, -1.12, 8.43], [2.79, -2.41, 6.65], [3.19, -0.6, 10.21], [5.57, -3.62, 7.58], [3.94, -3.09, 9.67], [5.25, -1.71, 5.86], [4.87, -4.44, 14.22], [6.16, -1.99, 12.78], [3.77, -1.97, 10.84], [1.31, -1.08, 13.66], [2.75, -2.54, 11.96], [3.34, -0.93, 15.3], [5.79, -3.44, 13.35], [3.69, -3.55, 15.01], [5.19, -1.63, 11.53], [2.3, -0.03, 3.53], [3.71, 2.24, 1.99], [1.26, 2.32, 0.13], [-1.24, 3.19, 2.89], [0.28, 1.69, 1.28], [0.69, 3.47, 4.71], [3.27, 0.78, 2.54], [1.21, 0.95, 4.21], [2.67, 2.7, 0.82], [2.26, 0.01, 9.04], [3.74, 1.89, 7.14], [1.25, 2.09, 5.35], [-0.93, 3.19, 8.35], [0.35, 1.63, 6.61], [0.86, 3.73, 10.22], [3.2, 0.54, 7.83], [1.41, 1.23, 9.64], [2.75, 2.33, 5.91], [2.37, -0.08, 14.35], [3.79, 2.06, 12.66], [1.38, 2.33, 10.83], [-1.09, 3.06, 13.75], [0.42, 1.77, 12.01], [0.83, 3.54, 15.54], [3.27, 0.64, 13.21], [1.55, 1.04, 15.16], [2.84, 2.6, 11.47], [0.11, 4.31, 8.9], [1.73, 5.82, 6.72], [-1.1, 6.42, 5.47], [-3.6, 7.45, 8.42], [-2.14, 6.09, 6.68], [-1.69, 7.9, 10.23], [1.17, 4.64, 7.71], [-0.75, 5.6, 9.39], [0.45, 6.44, 5.92], [-0.16, 4.2, 14.44], [1.29, 6.29, 12.68], [-1.06, 6.5, 10.7], [-3.38, 7.31, 13.53], [-2.1, 5.77, 11.71], [-1.71, 7.82, 15.5], [0.75, 4.92, 13.32], [-1.17, 5.25, 15.13], [0.32, 6.79, 11.48], [9.66, -4.19, 3.64], [11.15, -2.34, 1.78], [8.67, -2.1, 0.03], [6.2, -1.07, 3.03], [7.66, -2.48, 1.24], [8.02, -0.48, 4.88], [10.6, -3.73, 2.4], [8.77, -2.94, 4.16], [10.12, -1.78, 0.66], [10.16, -4.99, 8.34], [11.08, -2.14, 7.24], [8.67, -1.88, 5.38], [6.22, -1.17, 8.26], [7.7, -2.5, 6.53], [8.25, -0.8, 9.91], [10.4, -3.49, 7.86], [8.4, -3.45, 10.17], [10.13, -1.62, 6.03], [7.14, 0.1, 3.64], [8.66, 1.82, 1.68], [6.13, 1.97, -0.09], [3.49, 3.29, 3.26], [5.1, 1.9, 1.18], [5.18, 3.74, 5.14], [8.18, 0.5, 2.47], [6.26, 1.38, 4.14], [7.64, 2.12, 0.47], [7.19, -0.06, 8.93], [8.53, 2.13, 7.15], [6.03, 2.37, 5.41], [3.83, 3.09, 8.22], [5.19, 1.55, 6.53], [5.83, 3.5, 9.92], [8.01, 0.74, 7.8], [6.21, 0.92, 9.76], [7.48, 2.71, 6.06], [7.05, 0.15, 14.66], [8.6, 1.98, 12.64], [6.23, 2.18, 10.77], [3.81, 3.11, 13.9], [5.26, 1.9, 12.03], [5.68, 3.82, 15.69], [7.96, 0.75, 13.46], [6.16, 1.24, 15.49], [7.72, 2.38, 11.34], [4.78, 4.2, 8.92], [6.25, 6.34, 7.15], [3.85, 4.42, 4.45], [2.13, 7.07, 7.75], [2.84, 5.13, 5.65], [3.27, 7.72, 10.06], [5.58, 5.01, 7.77], [3.83, 5.18, 9.78], [5.41, 6.9, 5.88], [14.45, -4.28, 3.64], [15.94, -2.23, 1.85], [13.55, -1.93, -0.02], [11.33, -1.29, 2.98], [12.56, -2.63, 1.05], [13.22, -0.66, 4.79], [15.39, -3.57, 2.55], [13.47, -3.23, 4.35], [14.92, -1.6, 0.76], [12.2, -0.1, 3.65], [13.56, 2.02, 1.85], [11.12, 2.25, -0.02], [8.77, 3.03, 2.74], [10.14, 1.55, 1.07], [10.78, 3.48, 4.44], [13.08, 0.62, 2.49], [11.15, 0.9, 4.33], [12.57, 2.5, 0.66], [12.11, 0.05, 9.07], [13.54, 1.98, 7.18], [11.09, 2.17, 5.32], [8.68, 3.2, 8.35], [9.96, 1.89, 6.44], [10.46, 3.66, 10.28], [13.06, 0.61, 7.88], [11.24, 1.24, 9.74], [12.52, 2.41, 6.02], [9.66, 4.13, 3.47], [11.19, 6.32, 1.8], [8.76, 6.79, 0.24], [6.07, 7.32, 3.26], [8.07, 6.76, 1.73], [8.38, 7.57, 4.39], [10.44, 5.03, 2.38], [8.71, 5.02, 4.42], [10.34, 6.97, 0.56], [9.68, 4.28, 9.01], [11.2, 6.17, 7.2], [8.77, 6.31, 5.36], [6.26, 7.44, 8.33], [7.75, 6.08, 6.6], [8.06, 7.97, 10.22], [10.72, 4.77, 7.86], [8.83, 5.56, 9.54], [10.23, 6.6, 5.97], [7.24, 8.56, 8.96], [8.76, 10.38, 7.04], [6.15, 10.74, 5.5], [3.58, 11.85, 8.56], [5.22, 10.75, 6.82], [5.6, 12.17, 10.31], [8.24, 9.04, 7.78], [6.35, 9.8, 9.49], [7.7, 10.86, 5.91]]}}, "notes_on_the_results": {"doubts": ["At 39.1 eV a site of Si is left over, but counts as switched bonds since nearly every atom keeps its usual number of neighbours, so the threshold for a vacancy may rest on our rule for an empty site."]}, "run_times": ["r²SCAN relaxation of the crystal's own cell in VASP (9 atoms): 445 s on 16 vCPUs (AMD EPYC).", "r²SCAN relaxation in VASP (180 atoms): 1,150 s on 32 vCPUs (AMD EPYC).", "a leg of a r²SCAN trajectory in VASP, 36 runs (180 atoms): 450 to 3,784 s each on 32 vCPUs (AMD EPYC, Intel Xeon).", "r²SCAN relaxation after a trajectory, in VASP, 2 runs (180 atoms): 1,514 to 4,538 s each on 32 vCPUs (AMD EPYC, Intel Xeon).", "single points in VASP (r²SCAN, PBEsol, RPBE), 3 runs (180 atoms): 225 to 288 s each on 32 vCPUs (AMD EPYC).", "single point in VASP (r²SCAN), 4 runs (180 atoms): 549 to 905 s each on 32 vCPUs (AMD EPYC, Intel Xeon).", "single points in VASP (r²SCAN, HSE06), 3 runs (180 atoms): 1,426 to 1,849 s each on 32 vCPUs (AMD EPYC, Intel Xeon).", "r²SCAN single point in VASP, with Bader's charges by critic2 (180 atoms): 228 s on 32 vCPUs (Intel Xeon)."]}